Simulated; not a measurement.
{"formula": "Ca3Cr2O7", "space_group": "I4/mmm", "property": "band gap", "method": {"name": "HSE06, without phonons or spin–orbit coupling", "program": "dft", "known_error": "In our tests on 44 magnetic insulators of 3d metals, HSE06 missed the measured gap, mostly an edge of absorption, by 0.7 eV on average, and was usually too wide."}, "notes": ["Whether the gap is direct is judged in the zone of the magnetic cell, which is twice as large as the crystal's primitive cell and folds its bands.", "HSE06 can hold up moments and open a false gap in a compound that is really a metal, as many with one d electron or a mixed valence are.", "The remaining notes are on the crystal's structure and ground state.", "r²SCAN+U can choose the wrong magnetic order, or give one to a crystal that really has none."], "caution": "The crystal's structure or ground state is in some doubt; see the notes after the results.", "values": {"band_gap_eV": 2.31, "gap_type": "indirect", "least_direct_gap_eV": 2.36, "sizes_of_the_largest_moments_within_atomic_spheres_μB": {"Cr": 1.62}}, "structure": {"cell": {"a": 3.781, "c": 18.906}, "sites": [["Ca", "2a", 0, 0, 0], ["Ca", "4e", 0, 0, 0.1821], ["Cr", "4e", 0, 0, 0.401], ["O", "2b", 0, 0, 0.5], ["O", "4e", 0, 0, 0.3024], ["O", "8g", 0, 0.5, 0.0973]], "relaxed_in": "r²SCAN+U (U = 1 eV on Cr)", "starting_structure": "a guess, made by putting other elements into a known structure and scaling its cell"}, "ground_state": {"method": "r²SCAN+U", "program": "dft", "energy_above_hull_meV_per_atom": 56, "band_gap_eV": 0.54, "magnetic_order": "antiferromagnetic", "kind_of_order_is_decided_in_this_method": false}, "notes_on_the_results": {"notes": ["The remaining notes are on the crystal's structure and ground state.", "Another structure of this formula, one from Alexandria in space group Cmc2_1, lies 21 meV per atom below the crystal.", "The magnetic order is undecided, since a last start reached a state below the one that is given, and no other orders were tried there.", "Relaxed from bonds that are long and short in turn from ion to ion, which the starting structure's symmetry forbids, the crystal reaches a state with parallel spins that lies 61 meV per Cr below the state that is given, with a gap of about 0.5 eV. That shifts atoms by up to 0.36 Å, and the gain includes any tilts or other moves that come with it. So it would distort, and the values are the undistorted crystal's."]}, "run_times": {"this_property": ["HSE06 single point with band energies (24 atoms, 36 k-points, bands at 6 k-points, spin-polarised): 2.1 min on 16 vCPUs (AMD EPYC)."]}}